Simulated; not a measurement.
{"step": "SiH3SiH* → SiH3* + SiH*", "face": "tetragonal MoSi₂(110)", "about": "Part of a network of reactions for the thermal atomic layer deposition of MoSi2 on itself. The slab was cut from the crystal at rev-vdW-DF2's lattice (a = 3.215, c = 7.867 Å), and is 6.8 Å thick, with its lowest 50% of atoms held and Mo and Si outermost. In rev-vdW-DF2 its surface energy is 8% above that of the lowest face that was tried, (112), at chemical potentials midway between those of the film's equilibria with its two neighbouring solids. In rev-vdW-DF2's tests of this slab with Cl, CO and an adatom, a finer k-mesh than the energies' moved an energy of adsorption by up to 0.005 eV (0.2%), a wider cell (where the site was the same) by 0.007 eV (0.3%), and more held layers by 0.04 eV (2.1%), where the percentages are of those energies' mean size. The film is taken to be this form of the crystal, though it may grow in another, or be amorphous.", "method": "Plane-wave PAW DFT in our DFT code. rev-vdW-DF2 made the structures and vibrations, from starts that learned potentials proposed, and r²SCAN+rVV10, optB88-vdW and RPBE are single points on those structures. optB88-vdW is close kin to rev-vdW-DF2, so their agreement shows little, and RPBE has no dispersion, so it binds large fragments too weakly. A star marks what is adsorbed. Each fragment is alone in its cell on a clean face, where a film that grows is crowded and rough. Energies are electronic, with no zero-point energy unless they say so. The slab is Mo28Si56, with its lowest 42 atoms held, in a cell of 1.25 nm² by 22.5 Å, with a dipole correction. Its k-mesh is 2×2 shifted for structures and 3×3 for energies, which are extrapolated from a Gaussian smearing of 0.2 eV. Each energy had a search for lower electronic states. rev-vdW-DF2's also tested for a magnet, and the other methods have spin only where it found one. Wavenumbers are with the slab held still, so by the reduced mass the stretch of a bond to one of its atoms is too low, by up to about half where that atom is much the lighter. Reactants and products are each at their lowest found, and apart, from runs that aren't among those timed here. Atoms count as bonded within 1.22 times the sum of their covalent radii plus 0.1 Å, and hollows of different stacking aren't told apart.", "search": "The learned potential PET-MAD began 18 scans and 40 guesses with the bonds half made, and refined the lowest, which it also tried at 24 other places. Another learned potential climbed from 32 copies of the lowest tops. DFT tried 4 of the lowest paths, and a lower one may exist. Moves between sites and conformers are taken to be faster than the step. One calculator jumped between all these structures, which is the likely cause of any warning on its trajectory's energy.", "known_errors": ["Against 15 barriers of small molecules on Ru, Rh, Ir and NiAl, derived from measurements (three are those of functionals that match molecular beams, one of them RPBE), the mean absolute error was 0.41 eV (46% of the mean size) in rev-vdW-DF2, 0.50 (55%) in r²SCAN+rVV10, 0.35 (39%) in optB88-vdW and 0.16 (18%) in RPBE. On average rev-vdW-DF2 put the 7 from the gas 0.56 eV (77%) too low, the 5 splittings on the surface 0.29 eV (31%) too low and the 3 recombinations 0.28 eV (22%) too high. In rev-vdW-DF2, 29 differences between them of over 0.2 eV (0.87 on average) were 58% off, and 86% had the right sign. So rev-vdW-DF2 missed our pass mark (0.2 eV and 25%, with differences under 50% off and 85% right in sign). RPBE met it. Trends between faces are barely tested. No measured case had a halogen, a precursor or a large ligand, or was on Mo or a silicide.", "A random 162 steps were searched again on PET-MAD alone, about three times as hard and from another seed. In rev-vdW-DF2 its top was over 0.1 eV lower (about 14% of a typical barrier) in 24, and that much higher in 11. Only 10 of the lower ones were converged saddles that lead to the products, and those were at most 0.5 eV lower.", "As a test of the program alone, VASP made r²SCAN+rVV10 single points on the same structures for 1099 steps of smaller fragments without spin. Its barriers differed from our DFT code's by a mean 0.004 eV (0.6% of their mean size), and by at most 0.03."], "outcome": "The top is a saddle that was converged on DFT's forces, with a negative curvature along its mode. DFT relaxations from its two sides gave the structures before and after it. Those could stop at 0.05 eV/Å, so either may be a shelf and no true minimum.", "top_above_the_reactants_eV": {"rev-vdW-DF2": 0.6, "r²SCAN+rVV10": 0.64, "optB88-vdW": 0.56, "RPBE": 0.6, "range": "0.08 eV, 13% of their mean size (0.08 eV without RPBE)"}, "reaction_energy_eV": {"rev-vdW-DF2": 0.13, "r²SCAN+rVV10": 0.12, "optB88-vdW": 0.06, "RPBE": 0.1, "range": "0.07 eV, 68% of their mean size (0.07 eV without RPBE)", "signs": "agree"}, "rates": {"about": "By transition-state theory, at kT/h over the highest in free energy of the top and the two sides, with no tunnelling, diffusion or count of equivalent paths. Where two fragments meet, a constant is per site, and is to be multiplied by both coverages. The adsorbate's atoms vibrate harmonically on a rigid slab, with imaginary modes and those under 50 cm⁻¹ raised to that, which understates the entropy of what is loosely bound.", "°C": [200, 300, 400], "forward": {"rev-vdW-DF2_zero_point_change_to_the_top_eV": 0.01, "rev-vdW-DF2_prefactor_over_the_top_at_300_°C_per_s": "8.9e+12", "log10_rate_constant_per_s": {"rev-vdW-DF2": [6.5, 7.6, 8.4], "r²SCAN+rVV10": [6.0, 7.3, 8.2], "optB88-vdW": [6.8, 7.9, 8.7], "RPBE": [6.5, 7.6, 8.5], "range": [0.8, 0.6, 0.5], "range_without_RPBE": [0.8, 0.6, 0.5]}}, "backward": {"rev-vdW-DF2_zero_point_change_to_the_top_eV": -0.02, "rev-vdW-DF2_prefactor_over_the_top_at_300_°C_per_s": "4.8e+12", "log10_rate_constant_per_s": {"rev-vdW-DF2": [7.9, 8.7, 9.3], "r²SCAN+rVV10": [7.3, 8.3, 8.9], "optB88-vdW": [7.4, 8.4, 9.0], "RPBE": [7.5, 8.5, 9.1], "range": [0.6, 0.4, 0.4], "range_without_RPBE": [0.6, 0.4, 0.4]}}}, "in_rev-vdW-DF2": {"apart": {"SiH3SiH*": "Si to 1 Mo and 2 Si; H to 1 Mo (×2); Si to 1 Mo and 1 Si", "SiH3*": "Si to 1 Mo and 1 Si; H to 1 Mo", "SiH*": "Si to 2 Mo and 2 Si"}, "along_the_path": {"before": {"eV_against_the_top_on_the_structures_mesh": -0.46, "parting_Si1–Si3_Å": 2.65, "bonded": "Si to 1 Mo and 2 Si; Si to 1 Mo and 1 Si; H to 1 Mo"}, "top": {"eV_against_the_top_on_the_structures_mesh": 0.0, "parting_Si1–Si3_Å": 3.28, "bonded": "Si to 2 Mo and 2 Si; Si to 1 Mo and 2 Si; H to 1 Mo"}, "after": {"eV_against_the_top_on_the_structures_mesh": -0.4, "parting_Si1–Si3_Å": 3.8, "bonded": "Si to 2 Mo and 2 Si; Si to 1 Mo and 2 Si; H to 1 Mo"}}, "at_the_top": {"bonds_to_the_slab_Å": {"Si1–Si(s)": [2.26, 2.28], "Si1–Mo(s)": [2.82, 2.88], "Si3–Mo(s)": [2.48], "Si3–Si(s)": [2.74, 2.92], "H6–Mo(s)": [1.89]}, "own_bonds_Å": {"Si1–H2": 1.5, "Si3–H4": 1.5, "Si3–H5": 1.5, "Si3–H6": 1.65}, "bader_charge_e": -0.37, "bader_charges_e": {"Si1": 0.35, "H2": -0.61, "Si3": 1.73, "H4": -0.65, "H5": -0.65, "H6": -0.54}, "work_function_eV": {"clean": 4.45, "with_it": 4.49}, "d_band_centre_of_the_bonded_atoms_when_clean_eV": -0.11, "largest_move_of_a_slab_atom_Å": 0.21, "wavenumbers_cm-1": "175i 94 105 246 286 312 366 390 461 485 542 608 939 1192 1442 2084 2105 2111", "structure_Å": "Si1 0.00 0.00 1.70; H2 0.20 0.04 3.18; Si3 -3.24 -0.03 2.21; H4 -3.98 -1.00 3.07; H5 -2.35 0.75 3.13; H6 -4.37 1.09 1.76; Si(s) 1.46 -0.24 -0.02; Si(s) -1.42 0.35 -0.05; Mo(s) -0.45 -2.17 -0.05; Mo(s) 0.42 2.26 -0.05; Si(s) -3.04 -1.76 0.10; Mo(s) -3.90 0.79 -0.05"}}, "run_times": ["a search for a fragment's poses with the learned potential PET-MAD (90 atoms): 200 s on 16 vCPUs (AMD EPYC).", "a search for a step's saddles with the learned potential PET-MAD (90 atoms): 1,125 s on 16 vCPUs (AMD EPYC).", "rev-vdW-DF2 search for a saddle and its ends in our DFT code, with the learned potential PET-MAD choosing the steps, 2 runs (90 atoms): 319 to 919 s each on 16 vCPUs (AMD EPYC, Intel Xeon).", "rev-vdW-DF2 relaxation of a slab in our DFT code (84 atoms): 23 s on 16 vCPUs (AMD EPYC).", "rev-vdW-DF2 single point on a slab in our DFT code, with a search for lower electronic states, 3 runs (84 to 90 atoms): 35 to 451 s each on 16 vCPUs (AMD EPYC, Intel Xeon).", "r²SCAN+rVV10 single point on a slab in our DFT code, with a search for lower electronic states, 2 runs (84 to 90 atoms): 251 to 272 s each on 16 vCPUs (Intel Xeon).", "optB88-vdW single point on a slab in our DFT code, with a search for lower electronic states, 2 runs (84 to 90 atoms): 31 to 63 s each on 16 vCPUs (AMD EPYC, Intel Xeon).", "RPBE single point on a slab in our DFT code, with a search for lower electronic states, 2 runs (84 to 90 atoms): 24 to 101 s each on 16 vCPUs (AMD EPYC, Intel Xeon).", "searches for saddles and their ends with a learned potential, and not DFT (90 atoms): 19 s on one shared H100.", "rev-vdW-DF2 force constants of an adsorbate by finite differences in our DFT code (90 atoms): 445 s on 16 vCPUs (AMD EPYC)."]}